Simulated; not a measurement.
{"formula": "Ta2Ru5AlB2", "space_group": "P4/mbm", "property": "relaxed structure and formation energy", "method": {"name": "r²SCAN", "program": "dft", "known_error": "On alloys and other crystals with few anions or none in our tests, it missed measured formation enthalpies by 0.05 eV per atom and volumes by 1.5% on average. Its competing phases and elements may have used any of our builds. Put on one zero, their energies agreed within 0.13 meV per atom in nine of ten, but about one magnetic run in fifty ended in another state."}, "notes": ["A learned potential took the relaxation's first steps, and DFT finished it. No distortion of lower symmetry was looked for, except any that an order of spins or orbitals brings, so the crystal may be unstable against one.", "The values with spin–orbit coupling rest on a further run, with no atom moved. All the others leave it out.", "The hull is built from a list of measured and predicted phases of these elements, in the same method. Most of those were relaxed by a learned potential and then loosely by DFT, which in a few left the potential's cell as it was.", "In our tests the cohesive energies of 22 transition metals missed by 0.4 eV per atom on average, and a compound carries its elements' errors in proportion.", "The states at the Fermi level are averaged over about 0.1 eV.", "A label such as Ru1 counts that element's sites, in the structure's order.", "Our list of phases has no other structure of this formula, so none was compared."], "structure": {"cell": {"a": 9.215, "c": 2.99}, "sites": [["Ta", "4g", 0.1771, 0.6771, 0], ["Ru", "2c", 0, 0.5, 0.5], ["Ru", "8j", 0.0697, 0.2147, 0.5], ["Al", "2a", 0, 0, 0], ["B", "4g", 0.3751, 0.8751, 0]], "relaxed_in": "r²SCAN", "before_relaxation": {"source": "a calculated one from the Alexandria database", "space_group": "P4/mbm", "cell": {"a": 9.294, "c": 3.003}, "sites": [["Ta", "4g", 0.1771, 0.6771, 0], ["Ru", "2c", 0, 0.5, 0.5], ["Ru", "8j", 0.0694, 0.2147, 0.5], ["Al", "2a", 0, 0, 0], ["B", "4g", 0.375, 0.875, 0]]}}, "values": {"formation_energy_eV_per_atom": -0.655, "energy_above_hull_meV_per_atom": 0, "cohesive_energy_eV_per_atom": 6.99, "band_gap_eV": 0.0, "states_at_fermi_level_per_eV_per_atom": 0.38, "unenhanced_sommerfeld_coefficient_mJ_per_K2_per_mol_of_atoms": 0.89, "density_g_per_cm3": 11.98, "volume_Å3_per_atom": 12.69, "magnetic_order": "none", "formation_energy_with_spin_orbit_eV_per_atom": -0.656, "band_gap_with_spin_orbit_eV": 0.0, "states_at_fermi_level_with_spin_orbit_per_eV_per_atom": 0.39, "dimensions_of_bonding": 3, "is_polar": false, "nearest_neighbours_Å": {"Ru–B": 2.16, "Ru–Al": 2.56, "Ta–B": 2.58}, "neighbours": {"Ta": "3 B (1 at 2.58 and 2 at 2.82 Å), 10 Ru (2 at 2.75, 4 at 2.79 and 4 at 2.90 Å) and 2 Ta at 2.99 Å", "Ru1": "4 B at 2.21 Å, 6 Ru (4 at 2.71 and 2 at 2.99 Å) and 4 Ta at 2.75 Å", "Ru2": "2 B at 2.16 Å (87° apart), 2 Al at 2.56 Å, 6 Ru at 2.71 to 2.99 Å and 4 Ta (2 at 2.79 and 2 at 2.90 Å)", "Al": "8 Ru at 2.56 Å [cube]", "B": "6 Ru (4 at 2.16 and 2 at 2.21 Å) and 3 Ta (1 at 2.58 and 2 at 2.82 Å)"}, "shortest_distances_of_other_pairs_Å": {"Al–Al": 2.99, "Ta–Al": 3.39}, "lowest_mixture_of_other_formulas": [{"formula": "Ru2TaAl", "space_group": "Fm-3m", "share_of_atoms": 0.4, "formation_energy_eV_per_atom": -0.833, "structure_is_from": "the Materials Project"}, {"formula": "Ta3Ru5B2", "space_group": "P4/mbm", "share_of_atoms": 0.333, "formation_energy_eV_per_atom": -0.583, "structure_is_from": "the Materials Project"}, {"formula": "RuB", "space_group": "P-6m2", "share_of_atoms": 0.267, "formation_energy_eV_per_atom": -0.356, "structure_is_by_analogy": true}], "energy_above_that_mixture_meV_per_atom": -33}, "notes_on_the_results": {"notes": ["The formation energy is relative to bcc Ta, hcp Ru, fcc Al and α-rhombohedral B.", "The relaxed crystal is itself among the listed phases, one from Alexandria.", "No lower state came from starting with parallel spins."]}, "run_times": {"relaxation_and_ground_state": ["The learned potential PET-MAD, first guess at the structure, which DFT may not use (20 atoms): 10 s on 4 vCPUs (Intel Xeon).", "r²SCAN single point, 4 runs (20 atoms): from 13 s (126 k-points, light settings) to 23 s (126 k-points, spin-polarised, light settings) on 4 vCPUs (AMD EPYC), summing to 73 s.", "r²SCAN single point (20 atoms, 352 k-points): 12 s on 16 vCPUs (AMD EPYC).", "r²SCAN relaxation, 2 runs (20 atoms, 4 steps): 12 s (144 k-points) and 16 s (352 k-points) on 16 vCPUs (AMD EPYC).", "r²SCAN single point with band energies (20 atoms, 162 k-points, bands at 114 k-points): 16 s on 16 vCPUs (AMD EPYC).", "r²SCAN single point with density of states (20 atoms, 108 k-points, 864-point k-mesh for the density of states): 12 s on 16 vCPUs (AMD EPYC).", "r²SCAN+SOC single point with density of states (20 atoms, 108 k-points, 864-point k-mesh for the density of states): 49 s on 16 vCPUs (AMD EPYC).", "Together these used 37 vCPU-minutes."]}}